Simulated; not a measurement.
{"formula": "BaSO4", "space_group": "Pnma", "property": "lattice thermal conductivity", "of": {"temperature_K": 300}, "method": {"name": "the phonons' Boltzmann equation with three-phonon, four-phonon and isotope scattering, and wave-like tunnelling between branches, on forces from r²SCAN", "program": "The DFT code, and phono3py 4.13, with our own scripts for the force constants, the four-phonon rates and the isotopes' scattering", "known_error": "In our test of r²SCAN near 300 K on 7 crystals with such strongly damped phonons, it was typically a factor of 1.4 from the measured value, and mostly too low. Our first tests had four-phonon rates from the quartic constants alone. With this record's method, on r²SCAN's or r²SCAN+rVV10's forces from the DFT code, 68 crystals' conductivities near 300 K lay a median of 12% above their measured values, and missed them by a factor of 1.3 on average. Most of those have no molecular ion."}, "notes": ["The conductivity is a mean over directions, for the perfect lattice as it is at 0 K, whether or not that survives to this temperature.", "The force constants were fitted to the forces in 58 randomly displaced supercells, with Born charges found by perturbation theory with r²SCAN.", "The strongest bonds set the cubic forces' share, which says little of a loosely held atom.", "The carriers' medians are weighted by the heat that each mode carries, and that of the free path needn't be the product of the other two. These medians follow whichever modes still carry the heat, so more scattering can raise them.", "Branches are counted from the lowest at each wavevector.", "The phonons' mesh has 315 wavevectors, and a listed mode's share of the heat is that of all its equivalent wavevectors together. The modes nearest Γ also stand for the longer waves that the mesh misses, so their shares, and those of the lowest frequencies, depend on the mesh. The four-phonon rates are sampled at random, so the lifetime and share of a mode that is scattered mostly that way can be far off.", "Tunnelling between branches is in the conductivity, and is left out of the shares of the heat and of the medians.", "The grains' walls are taken to scatter every phonon. The values by axis within one grain have the bulk crystal's tunnelling.", "An element's sites are numbered in the order in which the structure lists them.", "Wavevectors q are in the reciprocal axes of the conventional cell.", "The remaining notes are on the crystal's structure and ground state.", "The gap in r²SCAN is typically 20 to 30% too narrow, by our tests."], "caution": "Some of these results are doubtful; see the notes after them.", "values": {"conductivity_W_per_m_K": 1.1, "conductivity_by_axis_W_per_m_K": {"a": 1.2, "b": 1.1, "c": 0.91}, "isotopically_pure_conductivity_W_per_m_K": 1.1, "conductivity_in_100_nm_grains_W_per_m_K": 0.96, "conductivity_by_axis_within_one_100_nm_grain_W_per_m_K": {"a": 1.1, "b": 0.98, "c": 0.83}, "frequency_below_which_heat_is_carried_in_100_nm_grains_cm-1": {"50%": 50, "90%": 172}, "percent_of_heat_by_the_lowest_three_branches_in_100_nm_grains": 55, "lattice_thermal_diffusivity_mm2_per_s": 0.55, "isochoric_heat_capacity_MJ_per_m3_K": 1.93, "heat_carriers": {"median_free_path_nm": 5.4, "median_speed_km_per_s": 2.0, "median_lifetime_ps": 2.6, "percent_of_heat_capacity_that_carries_half_the_heat": 1.3}, "frequency_below_which_heat_is_carried_cm-1": {"50%": 45, "90%": 164}, "percent_of_heat_by_frequency_cm-1": {"0 to 50": 55, "50 to 100": 24, "100 to 150": 9, "150 to 200": 5, "200 to 250": 1, "250 to 300": 0, "300 to 350": 0, "350 to 400": 0, "400 to 450": 0, "over 450": 5}, "percent_of_heat_by_branch": {"1": 18, "2": 23, "3": 19, "4": 2, "5": 2, "6": 2, "7 to 72": 33}, "modes_that_carry_the_most_heat": [{"branch": 3, "at": "q = (1/5, 0, 0)", "equivalent_wavevectors": 2, "frequency_cm-1": 35, "speed_km_per_s": 4.6, "lifetime_ps": 9.8, "percent_of_heat": 4.0}, {"branch": 3, "at": "q = (0, 0, 1/7)", "equivalent_wavevectors": 2, "frequency_cm-1": 32, "speed_km_per_s": 4.6, "lifetime_ps": 8.4, "percent_of_heat": 2.9}, {"branch": 3, "at": "q = (1/5, 0, 1/7)", "equivalent_wavevectors": 4, "frequency_cm-1": 45, "speed_km_per_s": 4.1, "lifetime_ps": 5.4, "percent_of_heat": 2.8}, {"branch": 3, "at": "q = (0, 1/9, 0)", "equivalent_wavevectors": 2, "frequency_cm-1": 29, "speed_km_per_s": 4.1, "lifetime_ps": 8.7, "percent_of_heat": 2.5}, {"branch": 2, "at": "q = (1/5, 0, 0)", "equivalent_wavevectors": 2, "frequency_cm-1": 20, "speed_km_per_s": 2.6, "lifetime_ps": 19, "percent_of_heat": 2.5}, {"branch": 2, "at": "q = (0, 0, 1/7)", "equivalent_wavevectors": 2, "frequency_cm-1": 17, "speed_km_per_s": 2.5, "lifetime_ps": 23, "percent_of_heat": 2.4}, {"branch": 2, "at": "q = (1/5, 0, 1/7)", "equivalent_wavevectors": 4, "frequency_cm-1": 27, "speed_km_per_s": 2.7, "lifetime_ps": 10.0, "percent_of_heat": 2.3}, {"branch": 3, "at": "q = (1/5, 1/9, 0)", "equivalent_wavevectors": 4, "frequency_cm-1": 46, "speed_km_per_s": 4.2, "lifetime_ps": 4.0, "percent_of_heat": 2.2}], "heat_capacity_weighted_anharmonic_linewidth_percent_of_frequency": 4.1, "cubic_forces_at_classical_thermal_displacements_percent_of_harmonic": 13, "four_phonon_percent_of_heat_carrying_phonons_scattering": 19, "tunnelling_percent_of_conductivity": 26}, "measured": ["Measured: thermal conductivity 1.72 W/(m K) (barite, single crystal, 273 K, crystal orientation unknown).", "Measured: thermal conductivity 1.31 W/(m K) (barite, 293 K).", "Measured: thermal conductivity 1.33 W/(m K) (barite, polycrystal, 298 K)."], "structure": {"cell": {"a": 8.905, "b": 5.454, "c": 7.177}, "sites": [["Ba", "4c", 0.1845, 0.25, 0.1577], ["S", "4c", 0.0635, 0.25, 0.6906], ["O", "4c", 0.1851, 0.25, 0.5502], ["O", "4c", 0.4135, 0.25, 0.8942], ["O", "8d", 0.0807, 0.0291, 0.8115]], "relaxed_in": "r²SCAN", "starting_structure": "a calculated one from the Materials Project"}, "ground_state": {"method": "r²SCAN", "program": "dft", "energy_above_hull_meV_per_atom": 0, "magnetic_order": "none"}, "notes_on_the_results": {"notes": ["The isotopes' scattering is by Tamura's formula, with each atom's density of modes from our own sum over 13,888 wavevectors, in place of phono3py's widths.", "The four-phonon rates are our own sum of the golden rule. Beside the quartic constants, their amplitude has the cubic ones in second order, which cancel much of the quartic term where stiff bonds swing.", "Resonances, which the three-phonon rates already count, are subtracted from the four-phonon ones, and a rate that then falls below zero is set to zero.", "The conductivity would be 20% higher without four-phonon scattering, and unchanged in the relaxation-time approximation.", "Our own correction for the longest sound waves, which phono3py's mesh samples poorly, gives 10% of the conductivity.", "Tunnelling isn't calculated again for the mean values without four-phonon scattering, with one isotope of each element and in grains, but is held at 0.27 W/(m K).", "By the fitted force constants, the lowest optical mode at Γ is 50 cm⁻¹, moving the atoms mostly along b, with 80% of its kinetic energy on Ba and 19% on O (10% on O2); and the lowest mode of the waves that double the cell, at q = (0, 0, 1/2), is 29 cm⁻¹, moving the atoms mostly along b, with 60% of its kinetic energy on Ba, 30% on O (14% on O3 and 12% on O2) and 10% on S. Under 40 cm⁻¹ the fit can be off by tens of cm⁻¹, and can hide a weak instability.", "At 300 K its phonons are strongly damped. Heat then also shifts their frequencies, which is left out, and can change the value by a third or more.", "A separate calculation of its harmonic spectrum, by frozen waves, found no imaginary mode at its own wavevectors.", "The remaining notes are on the crystal's structure and ground state.", "The crystal's relaxation began in space group P2_12_12_1 with 24 atoms in the primitive cell, and ended within 0.03 Å of the higher symmetry of space group Pnma.", "Learned potentials relaxed some other structures of this formula and put them higher, and DFT didn't calculate them, so one may still be lower."]}, "run_times": {"this_property": ["Drawing of randomly displaced supercells: 2 s on 4 vCPUs (AMD EPYC).", "r²SCAN single point, 62 runs: from 8 s (72 atoms, 4 k-points) to 34 s (120 atoms, 6 k-points) on 16 vCPUs (AMD EPYC), summing to 16 min.", "r²SCAN DFPT permittivity and Born charges with their ground state (24 atoms, 36 k-points, further k-points of its own for the field's response): 19 s on 16 vCPUs (AMD EPYC).", "phono3py and our own script, phonon Boltzmann transport with three-phonon scattering and randomly sampled four-phonon processes, after a fit of force constants to given forces (24 atoms, 315 three-phonon q-points): 7.8 min on 16 vCPUs (Intel Xeon).", "Together these used 6.5 vCPU-hours."]}}